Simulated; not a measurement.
{"formula": "Pd6AuIn", "space_group": "C2/m", "property": "electric field gradients and quadrupole couplings", "method": {"name": "r²SCAN", "program": "our DFT code", "known_error": "These runs use's own PAW data, which differ from the ground state's."}, "notes": ["The gradients are for atoms at rest. Vzz is the tensor's principal value of largest size. A coupling is the size of eQVzz/h, for the isotope's tabulated quadrupole moment Q (Stone, IAEA, INDC(NDS)-0833, 2021). A site's number counts its element's sites in the structure's order.", "Spin–orbit coupling is left out, which can move the gradients at and beside Au and In. In our tests it moved some heavy elements' by next to nothing, and Bi's in Bi₂Se₃ by over half."], "caution": "Some of these results are doubtful; see the notes after them.", "structure": {"cell": {"a": 8.911, "b": 3.983, "c": 7.926, "beta": 116.45}, "sites": [["Pd", "4i", 0.2488, 0, 0.8748], ["Pd", "4i", 0.2507, 0, 0.3738], ["Pd", "4i", 0.4984, 0, 0.7491], ["Au", "2a", 0, 0, 0], ["In", "2c", 0, 0, 0.5]], "relaxed_in": "r²SCAN", "starting_structure": "a guess, made by putting other elements into another crystal's structure, and relaxing or resizing it with learned potentials"}, "values": {"sites": {"Pd1": {"Vzz_1e21_V_per_m2": 2.4, "asymmetry": 0.69, "isotope": "105Pd", "quadrupole_coupling_size_MHz": 38.4, "highest_NQR_line_MHz": 10.7}, "Pd2": {"Vzz_1e21_V_per_m2": -1.56, "asymmetry": 0.04, "isotope": "105Pd", "quadrupole_coupling_size_MHz": 24.9, "highest_NQR_line_MHz": 7.47}, "Pd3": {"Vzz_1e21_V_per_m2": -3.27, "asymmetry": 0.12, "isotope": "105Pd", "quadrupole_coupling_size_MHz": 52.2, "highest_NQR_line_MHz": 15.6}, "Au": {"Vzz_1e21_V_per_m2": -0.86, "asymmetry": 0.03, "Vzz_axis": "at 22° to its shortest bond (to Pd)", "isotope": "197Au", "quadrupole_coupling_size_MHz": 11.4, "highest_NQR_line_MHz": 5.69}, "In": {"Vzz_1e21_V_per_m2": 0.61, "asymmetry": 0.08, "isotope": "115In", "quadrupole_coupling_size_MHz": 11.4, "highest_NQR_line_MHz": 1.89}}}, "ground_state": {"method": "r²SCAN", "program": "our DFT code", "energy_above_hull_meV_per_atom": 0, "magnetic_order": "none"}, "notes_on_the_results": {"notes": ["At Au, a coarser mesh of k-points changes the gradient by 9%.", "By Löwdin's projections in our DFT code, Au's d orbitals hold 9.70 electrons, and dxy + dx²−y² − (dxz + dyz)/2 − dz² is 0.00, with z along the axis of Vzz. These counts move charge from anions to cations, so they compare only between sites with like neighbours, and to about 0.03 electron. A positive imbalance makes Vzz more positive, but uneven p orbitals, which aren't counted, often outweigh it.", "The gradient at Pd1, Pd2 and Pd3 is what is left of large parts that cancel. In our repeats of gradients over 0.3 × 10²¹ V/m² that passed our other checks, our DFT code's and VASP's sizes differed by over a quarter at 3 of 36 sites of Pd.", "The gradient at Au is less sure than the known error says. Those of linear gold(I) were 11 to 38% too small, and those of square-planar gold(III) up to 1.9 mm/s off, most of all where the measured one is near zero.", "At Pd1, Pd2, Pd3 and In, a coarser mesh of k-points may change the gradient by up to a quarter, or by 0.04 × 10²¹ V/m² where it is small.", "The remaining notes are on the crystal's structure and ground state.", "Learned potentials relaxed some other structures of this formula and put them higher, and DFT didn't calculate them, so one may still be lower."]}, "run_times": {"this_property": ["Our DFT code, r²SCAN single point with electric field gradients (8 atoms, 3,267 k-points): 82 s on 16 vCPUs (Intel Xeon).", "Our DFT code, r²SCAN single point with electric field gradients on a coarser k-mesh as a check (8 atoms, 1,512 k-points): 2.3 min on 4 vCPUs (Intel Xeon).", "Our DFT code, r²SCAN single point (8 atoms, 800 k-points): 19 s on 16 vCPUs (AMD EPYC).", "Together these used 36 vCPU-minutes."]}}